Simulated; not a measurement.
{"formula": "InHfRuO6", "space_group": "P4_2nm", "property": "Bader charges", "method": {"name": "r²SCAN, with Bader's analysis of the density", "program": "our DFT code", "known_error": "In our tests on over 100 crystals, our DFT code's and VASP's mean charges of an element differed by 0.01 e in the median, and by about 0.3 e at most, in perchlorates, where our DFT code's match a calculation with all the electrons."}, "notes": ["A Bader charge is not an oxidation state: in a salt it's usually smaller, and in an alloy it also counts how the atoms share the space.", "Our own script averages the atoms' charges, and gives any maximum of the density on a bond between two like atoms of a non-metal or metalloid to those atoms.", "The values leave out spin–orbit coupling.", "The remaining notes are on the crystal's structure and ground state.", "The magnetic orders were compared without spin–orbit coupling, which is strong on Ru, and can change which is lowest.", "r²SCAN can choose the wrong magnetic order, or give one to a crystal that really has none."], "caution": "The crystal's structure or ground state is in some doubt; see the notes after the results.", "structure": {"cell": {"a": 4.781, "c": 9.498}, "sites": [["In", "2a", 0, 0, 0], ["Hf", "2a", 0, 0, 0.3314], ["Ru", "2a", 0, 0, 0.6657], ["O", "4c", 0.1851, 0.1851, 0.5073], ["O", "4c", 0.1933, 0.1933, 0.8178], ["O", "4c", 0.2111, 0.2111, 0.1726]], "relaxed_in": "r²SCAN", "starting_structure": "a calculated one from the Alexandria database"}, "values": {"mean_charges_e": {"In": 2.02, "Hf": 2.74, "Ru": 2.22, "O": -1.16}, "mean_basin_volumes_Å3": {"In": 11.5, "Hf": 10.1, "Ru": 9.8, "O": 12.9}}, "ground_state": {"method": "r²SCAN", "program": "our DFT code", "energy_above_hull_meV_per_atom": 42, "magnetic_order": "antiferromagnetic"}, "notes_on_the_results": {"notes": ["The remaining notes are on the crystal's structure and ground state.", "Without a U, the gap in r²SCAN of a compound with moments on an open d shell can be several times too narrow."]}, "run_times": {"this_property": ["Our DFT code, r²SCAN single point with Bader charges (36 atoms, 100 k-points, spin-polarised): 55 s on 16 vCPUs (AMD EPYC)."]}}